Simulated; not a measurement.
{"material": "amorphous SiO₂/largely crystalline HfO₂ with an oxide layer of 75% Dy and 25% Ca", "family": "dipole layers between amorphous silica and largely crystalline hafnia", "design": {"dopant": "Ca", "codopant": "Dy", "share": 75}, "added_cations_1e14_per_cm2": {"Ca": 1.81, "Dy": 5.44}, "method": "Learned potentials made this structure. NEP89 quenched the two films, and PET-MAD relaxed them, and then, with every mass set to 25 u, melted the middle of the stack at 5000 K, held it at 3200 K for 4.5 ps, cooled it to 1400 K in 9 ps and then to 100 K, and relaxed it. r²SCAN in our DFT code at 500 eV (PAW, Γ point, dipole correction) then relaxed it for up to 12 steps, towards 0.12 eV/Å. Atoms tagged 0 stayed where the potentials put them, and those tagged 2 moved as one body. The undoped stacks' and crystalline oxides' values were calculated beforehand in our DFT code, with the same PAW files. A threshold shift is the vacuum step of a blank, which is the same stack with a layer of HfO₂, less this stack's. The learned potential is poor for open 4f shells, so it melted Y in place of Dy, and only the DFT relaxation tells the two apart. There Dy is trivalent, with its 4f electrons held in the core, so their levels are left out of the gap.", "check_against_measurements": "This method missed its check: for six elements, differences between mean shifts were 0.32 V off, where 0.25 was allowed and predicting no change gives 0.44. That supports a large change's direction, and not its size. The other quantities are unchecked. No measured shift was compared for Ca. Measured with Dy alone, in other stacks: about −0.25 V from a 1 nm cap, of which an unknown share reached the interface (Van Elshocht et al., Journal of Vacuum Science and Technology B 27, 209, 2009).", "limits": "There is no silicon channel, gate metal or fixed charge, and the layer was put at the interface by hand. The potentials have no explicit long-range electrostatics. PET-MAD's energies favour large dipoles more than r²SCAN's do, so it probably exaggerates differences between layers. The slab's free faces can set its gap. The melt's height is fixed by an assumed volume for each oxide, which the added thickness mostly repeats.", "note": "This is one small glass. Its step scatters from glass to glass by 0.6 to 1.2 V, depending on the layer, so only the mean of many is a prediction. A state's shares are as our DFT code divides it among the atoms, and another division would give other shares.", "caution": "Some of these results are doubtful; see the notes after them.", "zero_of_the_shifts": "The blank only adds HfO₂ to HfO₂, which should shift nothing, yet its vacuum step lies 0.26 ± 0.05 V from that of the stack with no layer, for an unknown cause. So the zero of these shifts is unsure by about that much, and those from the blank were mostly more negative than the measured ones.", "threshold_shift_of_all_cells_V": {"mean": -0.595, "standard_error": 0.078, "cells": 128, "mean_from_the_stack_with_no_layer": -0.33}, "r2SCAN": {"vacuum_step_hafnia_less_silica_eV": -1.079, "slab_gap_eV": 4.327, "highest_filled_state_shares": {"O": 0.95, "Si": 0.01, "Hf": 0.03, "Dy": 0.01, "Ca": 0.0}, "lowest_empty_state_shares": {"O": 0.41, "Si": 0.0, "Hf": 0.56, "Dy": 0.02, "Ca": 0.0}, "threshold_shift_V": -0.092, "largest_force_left_eV_per_angstrom": 0.05, "dopants": {"Ca": {"effective_coordination_number": 5.86, "oxygen_bond_angstrom": 2.416, "share_of_its_oxygens_on_Si": 0.33, "share_of_its_oxygens_on_Hf": 0.83}, "Dy": {"effective_coordination_number": 5.09, "oxygen_bond_angstrom": 2.252, "share_of_its_oxygens_on_Si": 0.42, "share_of_its_oxygens_on_Hf": 0.69}}, "Si_O_Si_bridges": 40, "oxygens_on_one_Si": 16, "O_O_bonds": 0}, "structure_from_the_learned_potentials": {"cell_angstrom": [10.5, 10.5, 29.0], "elements": "O O O O O Si Si O O O O O O O Si O O Si O O O Si Si Si Si O O Si O O O Si O Si O O O O O O O Si O O O Si O Si O O Si Si O O Si O Si O O Si Si O O O Si O Si O O Si O Si Hf Hf Hf Hf Hf O O O O Hf O O Hf O Hf Hf Hf O O O O Hf O Hf O O O O O O O O O O O O O O O Hf Hf O Hf O Hf O O O Hf O Hf O O O O Hf O Hf O Hf Hf Hf O O O O O O O O O Hf O Dy O O Dy O Dy Ca O O O Ca Dy Dy Dy O O O O", "tags": "1110111100111110000111101000101100000110110110000100000100101100011000012121212121222121221112221112222122112112122122121111221111112122122122111111111111111111111", "positions_angstrom": [[6.403, 10.318, 13.477], [3.088, 7.395, 10.271], [2.164, 4.497, 10.01], [6.349, 4.383, 5.762], [7.345, 8.428, 9.664], [2.702, 4.781, 11.505], [3.461, 2.029, 11.416], [4.148, 5.556, 11.45], [3.03, 7.819, 6.115], [0.044, 4.913, 8.493], [1.943, 9.965, 16.024], [9.964, 10.26, 16.601], [8.218, 8.834, 12.137], [8.239, 3.229, 12.193], [5.189, 0.864, 13.701], [4.617, 9.996, 6.283], [5.6, 1.878, 5.769], [1.66, 4.864, 8.549], [2.139, 3.711, 7.517], [1.576, 5.473, 12.416], [9.787, 8.305, 9.935], [7.854, 2.686, 10.711], [2.464, 8.684, 9.471], [7.954, 4.515, 6.027], [4.646, 6.92, 10.631], [3.749, 8.804, 8.464], [10.024, 2.492, 7.448], [2.183, 3.877, 5.896], [6.496, 3.132, 9.915], [4.959, 3.397, 7.842], [4.004, 0.558, 14.736], [1.011, 0.232, 11.24], [3.728, 3.622, 5.466], [8.817, 10.15, 6.163], [9.662, 0.844, 5.431], [1.021, 2.878, 5.301], [1.15, 9.013, 8.461], [7.766, 1.093, 10.742], [5.665, 6.728, 9.367], [2.187, 6.271, 7.954], [1.934, 1.545, 11.3], [7.222, 1.693, 15.497], [5.723, 0.973, 8.241], [10.441, 0.279, 10.001], [2.097, 9.575, 10.807], [6.803, 7.678, 8.314], [1.872, 5.429, 5.488], [10.202, 9.527, 8.945], [5.679, 7.827, 7.145], [1.437, 2.588, 16.422], [5.149, 3.364, 6.214], [10.038, 2.383, 5.82], [9.385, 9.998, 7.664], [8.171, 4.303, 7.642], [5.798, 0.552, 6.659], [4.066, 2.11, 9.93], [9.48, 3.697, 8.39], [8.848, 3.365, 5.281], [0.46, 7.809, 15.912], [4.233, 8.568, 6.95], [8.472, 7.895, 10.81], [9.157, 3.239, 9.872], [7.244, 10.468, 6.28], [8.555, 5.945, 5.51], [9.135, 7.288, 6.23], [4.508, 1.162, 12.278], [5.369, 2.377, 9.024], [8.223, 7.359, 7.588], [0.26, 7.228, 6.407], [1.817, 6.752, 6.443], [8.934, 8.699, 5.428], [0.673, 9.171, 16.779], [0.956, 1.363, 23.283], [4.662, 4.712, 19.358], [3.55, 3.113, 22.198], [10.304, 8.156, 19.611], [8.798, 6.613, 22.175], [1.03, 6.521, 19.706], [2.434, 4.862, 21.903], [8.714, 5.068, 17.918], [7.679, 4.864, 21.89], [2.337, 2.464, 18.24], [4.921, 3.117, 23.672], [7.363, 10.107, 23.708], [6.215, 1.361, 23.294], [6.541, 0.065, 19.256], [3.551, 6.615, 22.196], [7.778, 3.351, 18.268], [8.796, 10.113, 22.174], [2.107, 3.11, 23.719], [9.005, 6.628, 20.117], [5.647, 5.519, 17.661], [4.001, 6.527, 19.911], [6.216, 4.863, 23.292], [10.165, 3.112, 23.65], [0.96, 4.86, 23.285], [3.917, 10.169, 20.102], [4.03, 1.155, 17.736], [2.9, 5.02, 15.131], [4.96, 1.369, 21.713], [4.961, 8.363, 21.711], [7.364, 6.613, 23.706], [2.106, 6.613, 23.712], [1.321, 0.874, 18.846], [7.68, 8.362, 21.887], [10.207, 1.366, 21.693], [3.425, 4.272, 17.818], [6.092, 3.17, 19.277], [10.208, 8.367, 21.695], [8.616, 1.459, 14.698], [5.966, 2.129, 14.454], [6.217, 8.36, 23.29], [9.415, 6.588, 16.414], [7.364, 3.114, 23.708], [0.959, 8.364, 23.283], [1.241, 8.73, 18.246], [3.549, 10.116, 22.195], [4.92, 10.116, 23.667], [8.634, 6.41, 11.438], [2.105, 10.114, 23.716], [3.905, 9.989, 16.391], [4.125, 8.253, 17.541], [5.03, 1.255, 19.6], [9.229, 8.148, 17.895], [10.166, 6.614, 23.649], [4.92, 6.614, 23.671], [0.844, 3.323, 19.312], [5.876, 7.267, 16.507], [9.274, 10.074, 19.851], [1.082, 4.382, 15.469], [0.58, 5.377, 17.259], [10.235, 5.041, 19.434], [8.797, 3.114, 22.175], [10.167, 1.511, 19.589], [2.432, 1.365, 21.9], [10.208, 4.861, 21.697], [8.929, 3.274, 20.042], [2.435, 8.367, 21.902], [4.958, 4.868, 21.712], [6.737, 8.396, 17.948], [10.164, 10.119, 23.649], [7.679, 1.362, 21.897], [8.753, 1.589, 18.114], [8.06, 9.972, 17.89], [3.266, 3.422, 12.199], [9.786, 4.802, 12.625], [0.222, 0.205, 12.687], [3.638, 2.951, 20.005], [4.858, 4.21, 15.893], [9.912, 5.499, 14.768], [5.196, 8.498, 19.515], [2.401, 6.708, 17.971], [0.414, 3.169, 14.016], [7.7, 7.35, 15.55], [5.003, 8.593, 15.192], [3.57, 6.613, 13.639], [8.413, 0.483, 12.582], [0.375, 1.192, 14.91], [6.604, 8.121, 13.52], [6.913, 0.372, 16.405], [5.19, 7.708, 11.967], [5.421, 5.98, 14.891], [7.05, 3.069, 16.4]]}, "structure_after_r2SCAN": {"cell_angstrom": [10.5, 10.5, 29.0], "elements": "O O O O O Si Si O O O O O O O Si O O Si O O O Si Si Si Si O O Si O O O Si O Si O O O O O O O Si O O O Si O Si O O Si Si O O Si O Si O O Si Si O O O Si O Si O O Si O Si Hf Hf Hf Hf Hf O O O O Hf O O Hf O Hf Hf Hf O O O O Hf O Hf O O O O O O O O O O O O O O O Hf Hf O Hf O Hf O O O Hf O Hf O O O O Hf O Hf O Hf Hf Hf O O O O O O O O O Hf O Dy O O Dy O Dy Ca O O O Ca Dy Dy Dy O O O O", "tags": "1110111100111110000111101000101100000110110110000100000100101100011000012121212121222121221112221112222122112112122122121111221111112122122122111111111111111111111", "positions_angstrom": [[6.477, 10.198, 13.109], [3.04, 7.293, 10.176], [2.073, 4.5, 10.052], [6.349, 4.383, 5.762], [7.323, 8.466, 9.631], [2.767, 4.718, 11.506], [3.444, 1.973, 11.258], [4.199, 5.474, 11.302], [3.03, 7.819, 6.115], [0.044, 4.913, 8.493], [1.93, 9.925, 15.475], [9.952, 10.138, 16.091], [8.385, 8.724, 12.008], [8.064, 3.091, 12.12], [5.256, 0.73, 13.289], [4.617, 9.996, 6.283], [5.6, 1.878, 5.769], [1.66, 4.864, 8.549], [2.139, 3.711, 7.517], [1.719, 5.388, 12.531], [9.799, 8.215, 9.806], [7.76, 2.607, 10.618], [2.456, 8.635, 9.439], [7.954, 4.515, 6.027], [4.626, 6.849, 10.485], [3.749, 8.804, 8.464], [10.024, 2.492, 7.448], [2.183, 3.877, 5.896], [6.368, 3.079, 9.941], [4.959, 3.397, 7.842], [4.025, 0.439, 14.264], [1.057, 0.156, 11.225], [3.728, 3.622, 5.466], [8.817, 10.15, 6.163], [9.662, 0.844, 5.431], [1.021, 2.878, 5.301], [1.15, 9.013, 8.461], [7.811, 1.03, 10.49], [5.703, 6.668, 9.273], [2.187, 6.271, 7.954], [1.915, 1.502, 11.252], [7.217, 1.651, 15.068], [5.723, 0.973, 8.241], [10.421, 0.222, 10.045], [2.134, 9.508, 10.792], [6.803, 7.678, 8.314], [1.872, 5.429, 5.488], [10.202, 9.527, 8.945], [5.679, 7.827, 7.145], [1.642, 2.723, 15.788], [5.149, 3.364, 6.214], [10.038, 2.383, 5.82], [9.385, 9.998, 7.664], [8.171, 4.303, 7.642], [5.798, 0.552, 6.659], [3.873, 2.158, 9.728], [9.48, 3.697, 8.39], [8.848, 3.365, 5.281], [0.504, 7.718, 15.34], [4.233, 8.568, 6.95], [8.487, 7.82, 10.663], [9.097, 3.299, 9.888], [7.244, 10.468, 6.28], [8.555, 5.945, 5.51], [9.135, 7.288, 6.23], [4.598, 1.035, 11.855], [5.287, 2.35, 8.993], [8.223, 7.359, 7.588], [0.26, 7.228, 6.407], [1.817, 6.752, 6.443], [8.934, 8.699, 5.428], [0.692, 9.077, 16.213], [1.037, 1.302, 22.709], [4.74, 4.656, 18.839], [3.632, 3.052, 21.624], [10.4, 8.079, 19.04], [8.88, 6.552, 21.601], [1.111, 6.438, 19.074], [2.515, 4.8, 21.329], [8.761, 5.008, 17.372], [7.76, 4.803, 21.316], [2.412, 2.468, 17.642], [5.002, 3.056, 23.098], [7.444, 10.046, 23.134], [6.296, 1.3, 22.72], [6.6, 0.028, 18.731], [3.632, 6.554, 21.622], [7.824, 3.307, 17.755], [8.878, 10.052, 21.6], [2.189, 3.049, 23.145], [9.1, 6.552, 19.554], [5.735, 5.455, 17.15], [4.071, 6.469, 19.374], [6.297, 4.802, 22.718], [10.247, 3.051, 23.076], [1.041, 4.799, 22.711], [3.95, 10.126, 19.532], [4.071, 1.115, 17.191], [3.003, 5.307, 14.924], [5.042, 1.308, 21.139], [5.042, 8.302, 21.137], [7.446, 6.552, 23.132], [2.187, 6.552, 23.138], [1.318, 0.856, 18.083], [7.761, 8.301, 21.313], [10.289, 1.305, 21.119], [3.537, 4.22, 17.296], [6.164, 3.111, 18.791], [10.29, 8.306, 21.121], [8.645, 1.439, 14.345], [5.977, 2.036, 14.002], [6.298, 8.299, 22.716], [9.439, 6.509, 15.901], [7.445, 3.053, 23.134], [1.041, 8.303, 22.709], [1.307, 8.656, 17.664], [3.63, 10.055, 21.621], [5.001, 10.055, 23.093], [8.49, 6.304, 11.185], [2.186, 10.052, 23.142], [3.87, 9.925, 15.928], [4.152, 8.18, 17.038], [5.086, 1.21, 19.039], [9.291, 8.038, 17.367], [10.248, 6.553, 23.075], [5.001, 6.553, 23.097], [0.929, 3.262, 18.762], [5.897, 7.21, 16.063], [9.355, 10.018, 19.265], [1.176, 4.5, 14.758], [0.61, 5.286, 16.63], [10.311, 4.972, 18.857], [8.878, 3.052, 21.601], [10.241, 1.459, 18.991], [2.514, 1.304, 21.326], [10.289, 4.8, 21.123], [9.008, 3.213, 19.478], [2.516, 8.305, 21.328], [5.04, 4.806, 21.138], [6.793, 8.332, 17.47], [10.245, 10.058, 23.075], [7.76, 1.301, 21.323], [8.824, 1.564, 17.53], [8.113, 9.898, 17.37], [3.348, 3.327, 12.135], [9.627, 4.598, 12.236], [0.278, 0.082, 12.642], [3.694, 2.892, 19.45], [4.907, 4.217, 15.363], [9.847, 5.451, 14.235], [5.209, 8.447, 18.979], [2.458, 6.554, 17.282], [0.371, 3.132, 13.494], [7.727, 7.336, 15.13], [4.964, 8.499, 14.722], [3.587, 6.9, 13.427], [8.495, 0.368, 12.333], [0.39, 1.231, 14.619], [6.677, 7.972, 13.193], [6.899, 0.319, 15.952], [5.129, 7.736, 11.735], [5.561, 5.971, 14.386], [7.018, 3.035, 15.93]]}, "notes_on_the_results": {"known_limit": "Where our DFT code holds a lanthanide's 4f shell in the core, it uses pslibrary's PAW files with an added f projector. That projector was set by agreement with VASP, so a repeat in VASP isn't wholly independent. "}, "run_times": ["melt and quench of 2 cells with the learned potential PET-MAD, 64 runs (163 atoms): 2,611 to 8,496 s each on 4 vCPUs (AMD EPYC, Intel Xeon).", "r²SCAN relaxation in our DFT code, 128 runs (163 atoms): 133 to 1,072 s each on 16 vCPUs (AMD EPYC, Intel Xeon).", "HSE06 single point in our DFT code, 4 runs (163 atoms): 507 to 1,267 s each on 16 vCPUs (AMD EPYC, Intel Xeon)."]}